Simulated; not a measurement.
{"formula": "Y3AmS6", "space_group": "P2_1/m", "property": "orbital make-up of the electronic states", "method": {"name": "r²SCAN, with Löwdin's projections of the states", "program": "our DFT code", "known_error": "In our tests on 61 crystals, our DFT code and VASP agreed within 0.05 eV on a centre and 1 point on a share nine times in ten, but another choice of orbitals often changes a share by 10 to 60% of itself, and typically moves a centre by 0.1 eV, or by 0.3 for an early metal's d and 0.7 for a metal's p."}, "notes": ["Our DFT code projects the states on free atoms' orbitals, made orthogonal by Löwdin's method, and our own script averages over energy, so counts and shares are approximate.", "A shell's centre is the mean energy of the middle 80% of its filled states, over all its element's atoms, and its marks are the means around their 10% and 90% points. Its count includes its share of the bonds, so a formally empty shell has one too.", "In reality the 5f states of Am are much changed by spin–orbit coupling and by correlation, which are left out, so their figures are only a rough guide.", "The shares of the highest filled and the lowest empty state are means over any states that are degenerate with them. Those within 0.3 eV can differ, since a flatter band nearby can outweigh that state.", "The rest of the states lies in shells that aren't named, such as most elements' outer s, or in no orbital, as between the atoms. Most metals' empty p shells aren't projected on, so their neighbours' counts and shares take in part of that weight.", "The d shells of Y and Am are wide enough to take in part of the neighbours' states, so their weight in the filled states can be too high.", "The remaining notes are on the crystal's structure and ground state.", "Nearly all the compounds of Am from which the hull is built are copies of like elements' compounds, so a missing competing phase is likelier than usual.", "A partly filled 5f shell has several states in r²SCAN, and a calculation can end in one that is up to 0.1 eV per atom above the lowest, with another gap and another ranking of the magnetic orders. In our tests against measurement, r²SCAN bound trivalent americium too weakly, by about 0.8 eV for each Am atom, and tetravalent by 0.4. So it can make americium divalent where it really isn't.", "The ground state's moments on americium are the spins alone, without the orbital moments that spin–orbit coupling brings. In trivalent americium, the usual kind, the orbital moment cancels the spin, so americium may really have no moment.", "r²SCAN puts the filled 5f levels of americium too high and the empty ones too low, so the real gap may be much wider than r²SCAN's.", "r²SCAN can choose the wrong magnetic order, or give one to a crystal that really has none."], "caution": "The crystal's structure or ground state is in some doubt; see the notes after the results.", "values": {"filled_shells": {"Y 4d": {"electrons_per_atom": 1.7, "centre_eV": null, "lower_mark_eV": null, "upper_mark_eV": -1.3}, "Am 6d": {"electrons_per_atom": 1.9, "centre_eV": null, "lower_mark_eV": null, "upper_mark_eV": -1.3}, "Am 5f": {"electrons_per_atom": 6.4, "centre_eV": -0.89, "lower_mark_eV": -1.9, "upper_mark_eV": -0.4}, "S 3p": {"electrons_per_atom": 4.7, "centre_eV": -2.31, "lower_mark_eV": -3.7, "upper_mark_eV": -1.0}}, "shares_within_0.3_eV_of_the_valence_band_top_percent": {"Am 5f": 65, "S 3p": 29, "Am 6d": 2, "Y 4d": 2, "the rest": 2}, "shares_within_0.3_eV_of_the_conduction_band_bottom_percent": {"Am 5f": 71, "S 3p": 24, "Y 4d": 2, "Am 6d": 1, "the rest": 2}, "shares_of_the_highest_filled_state_percent": {"Am 5f": 74, "S 3p": 24, "Am 6d": 1, "the rest": 1}, "shares_of_the_lowest_empty_state_percent": {"Am 5f": 65, "S 3p": 27, "Y 4d": 4, "Am 6d": 1, "the rest": 3}, "other_spins_edge_below_the_valence_band_top_eV": 0.18, "other_spins_edge_above_the_conduction_band_bottom_eV": 1.5, "top_and_bottom_have_opposite_spins": false}, "structure": {"cell": {"a": 11.097, "b": 3.98, "c": 11.282, "beta": 108.64}, "sites": [["Y", "2e", 0.0632, 0.25, 0.167], ["Y", "2e", 0.3402, 0.25, 0.9162], ["Y", "2e", 0.8205, 0.25, 0.4962], ["Am", "2e", 0.4518, 0.25, 0.3127], ["S", "2e", 0.0229, 0.25, 0.3879], ["S", "2e", 0.1027, 0.25, 0.9377], ["S", "2e", 0.3826, 0.25, 0.5398], ["S", "2e", 0.5816, 0.25, 0.9032], ["S", "2e", 0.6947, 0.25, 0.2486], ["S", "2e", 0.7598, 0.25, 0.7246]], "relaxed_in": "r²SCAN", "starting_structure": "a guess, made by putting other elements into another crystal's structure, with its cell estimated from like compounds, by learned potentials and a fit to DFT's volumes"}, "ground_state": {"method": "r²SCAN", "program": "our DFT code", "energy_above_hull_meV_per_atom": 16, "magnetic_order": "ferromagnetic", "kind_of_order_is_decided_in_this_method": false}, "notes_on_the_results": {"notes": ["Part of Y 4d lies far down, among the s bands, which pull its lower mark down to −11.9 eV, and can pull its centre too, which comes out at −3.58 eV, so neither is given as a value.", "Part of Am 6d lies far down, among the s bands, which pull its lower mark down to −12.1 eV, and can pull its centre too, which comes out at −4.64 eV, so neither is given as a value.", "Energies are from the valence-band top, and states are counted down to −12 eV, or −17 for Y 4d, Am 6d and S 3p. A shell may have gaps between its marks, so its centre is a mean and needn't be a level. Weight in a distant band can pull a mark far out, and the centre too.", "The remaining notes are on the crystal's structure and ground state.", "The magnetic order is undecided, since the lowest states are too close to rank with confidence."]}, "run_times": {"this_property": ["Our DFT code, r²SCAN single point with density of states (20 atoms, 144 k-points, 504-point k-mesh for the density of states, spin-polarised): 3.4 min on 16 vCPUs (Intel Xeon)."]}}